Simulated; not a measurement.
{"formula": "LaMgPt4", "space_group": "F-43m", "property": "plasma frequency and Fermi velocity", "method": {"name": "r²SCAN", "program": "The DFT code and BoltzTraP2 26.3.1", "known_error": "In our tests on 28 metals, its plasma frequencies missed the measured ones by 13% in the median and were mostly too high, most of all in the magnets Fe and FeSn, at 1.7 and 2.6 times the measured."}, "notes": ["BoltzTraP2 interpolated the bands from 72 irreducible k-points. The sums over the Fermi surface are at 300 K, without spin–orbit coupling. The plasma frequency is Drude's, unscreened. All electrons are taken to have one mean free path λ, which isn't calculated. Correlations that make electrons heavier are left out."], "caution": "The crystal's structure or ground state is in some doubt; see the notes after the results.", "values": {"plasma_frequency_eV": 4.41, "rms_fermi_velocity_1e5_m_per_s": 5.9, "resistivity_times_mean_free_path_1e-16_ohm_m2": 15.4}, "structure": {"cell": {"a": 7.652}, "sites": [["La", "4a", 0, 0, 0], ["Mg", "4c", 0.25, 0.25, 0.25], ["Pt", "16e", 0.624, 0.624, 0.624]], "relaxed_in": "r²SCAN", "starting_structure": "a calculated one from the Alexandria database"}, "ground_state": {"method": "r²SCAN", "program": "dft", "energy_above_hull_meV_per_atom": 22, "magnetic_order": "none"}, "notes_on_the_results": {"notes": ["On their own k-mesh, these sums have 0.40 states per eV and atom at the Fermi level.", "The remaining notes are on the crystal's structure and ground state.", "Spin–orbit coupling takes the ground state's density of states at the Fermi level from 0.40 to 0.56 per eV per atom. So large a change may come from a sharp peak, and is then unreliable."]}, "run_times": {"this_property": ["r²SCAN single point with band energies, 3 runs (6 atoms, 432 k-points): from 9 s (bands at 35 k-points) to 42 s (bands at 320 k-points) on 4 vCPUs (AMD EPYC), summing to 62 s.", "BoltzTraP2, band interpolation and Boltzmann transport, 2 runs (6 atoms, 6 bands): 6 s (35 irreducible k-points) and 6 s (72 irreducible k-points) on 4 vCPUs (AMD EPYC).", "Together these used 4.9 vCPU-minutes."]}}